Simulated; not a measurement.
{"fragment": "CF3C(O)CC(CF3)O", "formula": "C5O2F6", "face": "Ir(100)", "about": "Part of a network of reactions for the thermal atomic layer deposition of Ir on itself. The slab was cut from the crystal at rev-vdW-DF2's lattice (a = 3.859 Å), and is 7.7 Å thick, with its lowest 60% of atoms held. In rev-vdW-DF2 its surface energy is 22% above that of the lowest face that was tried, (111). In rev-vdW-DF2's tests of this slab with Cl, CO and an adatom, a finer k-mesh than the energies' moved an energy of adsorption by up to 0.009 eV (0.5%), a wider cell (where the site was the same) by 0.02 eV (0.9%), and more held layers by 0.06 eV (3.3%), where the percentages are of those energies' mean size. This face is as it was cut. A real clean Ir(100) takes on a denser, nearly hexagonal top layer, which many adsorbates undo, and which wasn't calculated.", "method": "Plane-wave PAW DFT. rev-vdW-DF2 made the structures and vibrations, from starts that learned potentials proposed, and r²SCAN+rVV10, optB88-vdW and RPBE are single points on those structures. optB88-vdW is close kin to rev-vdW-DF2, so their agreement shows little, and RPBE has no dispersion, so it binds large fragments too weakly. A star marks what is adsorbed. Each fragment is alone in its cell on a clean face, where a film that grows is crowded and rough. Energies are electronic, with no zero-point energy unless they say so. The slab is Ir125, with its lowest 75 atoms held, in a cell of 1.86 nm² by 25 Å, with a dipole correction. Its k-mesh is 2×2 shifted for structures and 3×3 shifted for energies, which are extrapolated from a Gaussian smearing of 0.2 eV. Each energy had a search for lower electronic states. rev-vdW-DF2's also tested for a magnet, and the other methods have spin only where it found one. Free molecules and solids were relaxed in rev-vdW-DF2 too, in cells and meshes of their own, and each method has one cutoff for them and the slab. Atoms count as bonded within 1.22 times the sum of their covalent radii plus 0.1 Å, and hollows of different stacking aren't told apart. Wavenumbers are with the slab held still, so by the reduced mass the stretch of a bond to one of its atoms is too low, by up to about half where that atom is much the lighter.", "search": "The learned potential PET-MAD relaxed 112 starts, which were made by docking it at random sites. It then tried 96 changes to the lowest. Another learned potential relaxed 144 more starts. DFT relaxed 4 of the proposed structures.", "known_errors": ["Against 9 binding energies of H, O and small molecules on Ru, Rh and Ir, derived from measurements, the mean absolute error was 0.33 eV (29% of the mean size) in rev-vdW-DF2, 0.49 (43%) in r²SCAN+rVV10, 0.33 (29%) in optB88-vdW and 0.29 (25%) in RPBE. In rev-vdW-DF2, all of them were too strong. RPBE's error is mostly that of NH₃ and two alkanes, which it binds too weakly or not at all. In rev-vdW-DF2, 7 differences between them of over 0.2 eV (0.61 on average) were 25% off, and 100% had the right sign. So rev-vdW-DF2 missed our pass mark (0.2 eV and 25%, with differences under 50% off and 85% right in sign). Trends between faces are barely tested. No measured case had a halogen, a precursor or a large ligand, or was on Mo or a compound.", "A random 75 early fragments were searched again, about three times as hard and from another seed. In rev-vdW-DF2 that found a state over 0.1 eV lower (3% of a mean formation energy) in 6 of them, by at most 0.8 eV. The larger ones among them had had about 50 to 65 starts on PET-MAD, where later ones have 112."], "first_starts_that_became_something_else_on_PET-MAD": {"CF3C(O)CC(CF)O* + 2 F*": 1, "cyclo[C(CF3)(O)CC(CF3)O]*": 1}, "formation_energy_eV": {"reaction": "2 H2O(g) + 5 CH4(g) + 6 HF(g) → CF3C(O)CC(CF3)O* + 15 H2(g)", "rev-vdW-DF2": 8.3, "r²SCAN+rVV10": 8.51, "optB88-vdW": 8.09, "RPBE": 11.72, "range": "3.63 eV, 40% of their mean size (0.42 eV without RPBE)", "signs": "agree"}, "in_rev-vdW-DF2": {"bonded": "O to 2 Ir (×2); C to 1 Ir (×2); C to 2 Ir", "bonds_to_the_slab_Å": {"O1–Ir(s)": [2.11, 2.23], "C2–Ir(s)": [2.33], "C3–Ir(s)": [2.04, 2.04], "C4–Ir(s)": [2.33], "O5–Ir(s)": [2.11, 2.23]}, "own_bonds_Å": {"O1–C2": 1.37, "C2–C3": 1.42, "C3–C4": 1.42, "C4–O5": 1.37, "C4–C6": 1.53, "C6–F7": 1.35, "C6–F8": 1.35, "C6–F9": 1.35, "C2–C10": 1.53, "C10–F11": 1.35, "C10–F12": 1.35, "C10–F13": 1.35}, "bader_charge_e": -1.21, "bader_charges_e": {"O1": -0.96, "C2": 0.53, "C3": -0.23, "C4": 0.53, "O5": -0.96, "C6": 1.8, "F7": -0.61, "F8": -0.63, "F9": -0.63, "C10": 1.8, "F11": -0.63, "F12": -0.61, "F13": -0.63}, "work_function_eV": {"clean": 5.81, "with_it": 5.95}, "d_band_centre_of_the_bonded_atoms_when_clean_eV": -2.03, "largest_move_of_a_slab_atom_Å": 0.17, "wavenumbers_cm-1": "46 48 53 58 59 77 148 159 166 193 196 277 321 369 370 407 441 465 488 490 525 560 581 604 623 677 681 743 805 1023 1024 1081 1087 1103 1126 1153 1191 1232 1466", "poses_and_their_eV_above_it_on_the_structures_mesh": [["O to 2 Ir (×2); C to 1 Ir (×2); C to 2 Ir", 0.0], ["O to 2 Ir; C to 1 Ir (×2); C to 2 Ir; O to 1 Ir", 0.06], ["O to 1 Ir (×2); C to 1 Ir (×2); C to 2 Ir", 0.13]], "structure_Å": "O1 0.00 0.00 1.63; C2 1.24 -0.50 1.94; C3 2.43 0.14 1.50; C4 3.63 0.78 1.94; O5 4.87 0.28 1.63; C6 3.64 1.61 3.22; F7 3.93 0.81 4.27; F8 2.44 2.17 3.44; F9 4.57 2.59 3.19; C10 1.23 -1.33 3.22; F11 2.44 -1.89 3.44; F12 0.94 -0.53 4.27; F13 0.30 -2.31 3.18; Ir(s) -0.35 -1.34 0.04; Ir(s) -0.29 1.56 0.07; Ir(s) 2.40 -1.35 0.11; Ir(s) 2.46 1.63 0.11; Ir(s) 5.15 -1.28 0.07; Ir(s) 5.21 1.62 0.04"}, "run_times": ["a search for a fragment's poses with the learned potential PET-MAD (138 atoms): 3,360 s on 16 vCPUs (Intel Xeon).", "relaxations with a learned potential, and not DFT (138 atoms): 36 s on one shared H100.", "rev-vdW-DF2 relaxation of a slab, 5 runs (125 to 138 atoms): 186 to 674 s each on 16 vCPUs (AMD EPYC, Intel Xeon).", "a run of the DFT code that needed more memory, 3 runs (125 to 138 atoms): 341 to 549 s each on 16 vCPUs (AMD EPYC, Intel Xeon).", "rev-vdW-DF2 single point on a slab, with a search for lower electronic states, 3 runs (125 to 138 atoms): 411 to 863 s each on 32 vCPUs (AMD EPYC, Intel Xeon).", "r²SCAN+rVV10 single point on a slab, with a search for lower electronic states, 2 runs (125 to 138 atoms): 405 to 486 s each on 16 vCPUs (AMD EPYC).", "optB88-vdW single point on a slab, with a search for lower electronic states, 2 runs (125 to 138 atoms): 155 to 284 s each on 16 vCPUs (AMD EPYC).", "RPBE single point on a slab, with a search for lower electronic states, 2 runs (125 to 138 atoms): 231 to 238 s each on 16 vCPUs (Intel Xeon).", "rev-vdW-DF2 single point on a slab, with a search for lower electronic states (125 atoms): 291 s on 16 vCPUs (Intel Xeon).", "rev-vdW-DF2 force constants of an adsorbate by finite differences in the DFT code, 3 runs (138 atoms): 1,767 to 3,398 s each on 16 vCPUs (Intel Xeon)."]}